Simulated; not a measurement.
{"formula": "GeNF", "space_group": "Cmc2_1", "property": "band gap under pressure", "method": {"name": "r²SCAN+rVV10, from cells of slightly less and more volume with the shape and atoms relaxed, at 0 K", "program": "dft", "known_error": "In our tests of r²SCAN on nine mostly stiff crystals without moments, the gap's dE/d ln V was on average 1.0 eV from the measured one and its dE/dP 7 meV per GPa, though a soft crystal's error per GPa can be many times that."}, "notes": ["Its molecules, chains or layers are only weakly bound to one another, so the modulus, and any slope per GPa, is rough.", "The remaining notes are on the crystal's structure and ground state.", "The gap in r²SCAN+rVV10 is typically 20 to 30% too narrow, by our tests."], "caution": "Some of these results are doubtful; see the notes after them.", "structure": {"cell": {"a": 3.056, "b": 9.644, "c": 5.147}, "sites": [["Ge", "4a", 0, 0.1917, 0], ["N", "4a", 0, 0.2692, 0.3258], ["F", "4a", 0, 0.0159, 0.0668]], "relaxed_in": "r²SCAN+rVV10", "starting_structure": "a calculated one from the Alexandria database"}, "values": {"gap_slope_with_pressure_meV_per_GPa": 23.3, "gap_slope_with_log_volume_eV": -1.13, "least_direct_gap_slope_with_log_volume_eV": -2.13, "hydrostatic_bulk_modulus_GPa": 48.5}, "ground_state": {"method": "r²SCAN+rVV10", "program": "dft", "energy_above_hull_meV_per_atom": 29, "band_gap_eV": 3.34, "magnetic_order": "none"}, "notes_on_the_results": {"notes": ["With 2% less and more volume (steps of 0.02 in ln V), and the shape and atoms relaxed, the pressure changes by +1.10 and −0.84 GPa, which is a bulk modulus of 48.5 GPa. Each 1% of volume changes a by 0.09%, b by 0.84% and c by 0.07%.", "The r²SCAN+rVV10 gap changes by +25 meV when squeezed and by −21 meV when stretched, so dE/d ln V is −1.13 eV and dE/dP is 23.3 meV per GPa.", "The least direct gap changes by +45 meV when squeezed and by −41 meV when stretched, so its dE/d ln V is −2.13 eV and its dE/dP is 44.0 meV per GPa.", "In this method a strain lowers the structure's energy, so it is mechanically unstable, and these results are for it with its symmetry kept.", "The remaining notes are on the crystal's structure and ground state.", "The crystal lies 29 meV per atom above another structure of this formula, one from our own calculations in space group Pca2_1."]}, "run_times": {"this_property": ["r²SCAN+rVV10 relaxation in a fixed cell, 6 runs (6 atoms, 480 k-points): from 7 s (2 steps) to 11 s (5 steps) on 16 vCPUs (AMD EPYC), summing to 54 s.", "r²SCAN+rVV10 single point with band energies, 3 runs (6 atoms, 144 k-points, bands at 71 k-points): 9 to 10 s each on 4 vCPUs (AMD EPYC), summing to 28 s.", "Together these used 16 vCPU-minutes."]}}